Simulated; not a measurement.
{"formula": "Ba3Ir2Zn7", "space_group": "I4/mmm", "property": "Bader charges", "method": {"name": "r²SCAN, with Bader's analysis of the density", "program": "our DFT code", "known_error": "In our tests on over 100 crystals, our DFT code's and VASP's mean charges of an element differed by 0.01 e in the median, and by about 0.3 e at most, in perchlorates, where our DFT code's match a calculation with all the electrons."}, "notes": ["Sites are numbered by element in the order of the structure's list, and are given only where an element's atoms differ by 0.05 e or more.", "A Bader charge is not an oxidation state: in a salt it's usually smaller, and in an alloy it also counts how the atoms share the space.", "Our own script averages the atoms' charges, and gives any maximum of the density on a bond between two like atoms of a non-metal or metalloid to those atoms.", "Electrons between the atoms, as in an electride, count as an atom's unless the density has a maximum there.", "The values leave out spin–orbit coupling."], "values": {"mean_charges_e": {"Ba": 1.28, "Ir": -1.42, "Zn": -0.14}, "charges_of_unlike_sites_e": {"Zn1": 0.02, "Zn2": -0.55, "Zn3": 0.02}, "mean_basin_volumes_Å3": {"Ba": 30.3, "Ir": 26.7, "Zn": 24.5}}, "structure": {"cell": {"a": 4.889, "c": 26.445}, "sites": [["Ba", "2a", 0, 0, 0], ["Ba", "4e", 0, 0, 0.1817], ["Ir", "4e", 0, 0, 0.4084], ["Zn", "2b", 0, 0, 0.5], ["Zn", "4e", 0, 0, 0.318], ["Zn", "8g", 0, 0.5, 0.0909]], "relaxed_in": "r²SCAN", "starting_structure": "a calculated one from the Alexandria database"}, "ground_state": {"method": "r²SCAN", "program": "our DFT code", "energy_above_hull_meV_per_atom": 47, "magnetic_order": "none"}, "run_times": {"this_property": ["Our DFT code, r²SCAN single point with Bader charges (12 atoms, 288 k-points): 59 s on 4 vCPUs (AMD EPYC)."]}}